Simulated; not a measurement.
{"formula": "CoTi2O5", "space_group": "Cmcm", "property": "orbital make-up of the electronic states", "method": {"name": "r²SCAN+U (U = 2.3 eV on Co and 1.4 eV on Ti), with Löwdin's projections of the states", "program": "our DFT code", "known_error": "In our tests on eleven compounds of Cr to Ni, VASP's U, which acts on other orbitals than our DFT code's, gave the d states 1 to 9 points more of the valence edge, in one made the lowest empty state another band's, and moved the d states' centre up by up to 0.4 eV and the anion's p down by up to 0.6 in the five where those were compared, while another choice of orbitals often changes a share by 10 to 60% of itself."}, "notes": ["Our DFT code projects the states on free atoms' orbitals, made orthogonal by Löwdin's method, and our own script averages over energy, so counts and shares are approximate.", "A shell's centre is the mean energy of the middle 80% of its filled states, over all its element's atoms, and its marks are the means around their 10% and 90% points. Its count includes its share of the bonds, so a formally empty shell has one too.", "What a shell has below the lowest energy that is counted, as in the 2s bands of N, O and F, is left out, so its count can be short.", "Energies are from the valence-band top, and states are counted down to −12 eV. A shell may have gaps between its marks, so its centre is a mean and needn't be a level. Weight in a distant band can pull a mark far out, and the centre too.", "The U lowers the filled states of the shell that it acts on and raises the empty ones, so these figures depend on its size.", "The shares of the highest filled and the lowest empty state are means over any states that are degenerate with them. Those within 0.3 eV can differ, since a flatter band nearby can outweigh that state.", "The rest of the states lies in shells that aren't named, such as most elements' outer s, or in no orbital, as between the atoms. Most metals' empty p shells aren't projected on, so their neighbours' counts and shares take in part of that weight.", "The remaining notes are on the crystal's structure and ground state.", "In our tests on oxides, the gap in r²SCAN with a U missed measured ones by 0.5 eV on average, and was about as often too wide as too narrow.", "r²SCAN+U can choose the wrong magnetic order, or give one to a crystal that really has none."], "caution": "The crystal's structure or ground state is in some doubt; see the notes after the results.", "structure": {"cell": {"a": 3.725, "b": 9.754, "c": 10.114}, "sites": [["Co", "4c", 0, 0.1906, 0.25], ["Ti", "8f", 0, 0.1337, 0.5673], ["O", "4c", 0, 0.786, 0.25], ["O", "8f", 0, 0.0466, 0.1114], ["O", "8f", 0, 0.3137, 0.0599]], "relaxed_in": "r²SCAN+U (U = 2.3 eV on Co and 1.4 eV on Ti)", "starting_structure": "a calculated one from the Materials Project"}, "values": {"filled_shells": {"Co 3d": {"electrons_per_atom": 7.2, "centre_eV": -2.52, "lower_mark_eV": -5.3, "upper_mark_eV": -0.4}, "Ti 3d": {"electrons_per_atom": 1.9, "centre_eV": -4.07, "lower_mark_eV": -5.5, "upper_mark_eV": -1.8}, "O 2p": {"electrons_per_atom": 5.0, "centre_eV": -3.37, "lower_mark_eV": -5.4, "upper_mark_eV": -1.3}}, "shares_within_0.3_eV_of_the_valence_band_top_percent": {"Co 3d": 67, "O 2p": 29, "Ti 3d": 3, "the rest": 1}, "shares_within_0.3_eV_of_the_conduction_band_bottom_percent": {"Ti 3d": 92, "O 2p": 5, "Co 3d": 2, "the rest": 1}, "shares_of_the_highest_filled_state_percent": {"Co 3d": 60, "O 2p": 38, "Ti 3d": 1, "the rest": 1}, "shares_of_the_lowest_empty_state_percent": {"Ti 3d": 97, "O 2p": 2, "Co 3d": 1}}, "ground_state": {"method": "r²SCAN+U", "program": "our DFT code", "energy_above_hull_meV_per_atom": 0, "magnetic_order": "antiferromagnetic"}, "notes_on_the_results": {"notes": ["The remaining notes are on the crystal's structure and ground state.", "The electrons with a U may settle in several states, and this is the lowest that a search found in this cell."]}, "run_times": {"this_property": ["Our DFT code, r²SCAN+U single point with density of states (32 atoms, 60 k-points, 576-point k-mesh for the density of states, spin-polarised): 2.3 min on 16 vCPUs (AMD EPYC)."]}}